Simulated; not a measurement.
{"formula": "MnFe3B4", "space_group": "Pm", "property": "pair of antisites", "of": {"defect": "Fe and Mn on each other's sites", "charge": 0}, "method": {"name": "r²SCAN supercell, relaxed in a fixed cell", "program": "dft", "known_error": "It wasn't checked against measurement; in our tests larger cells changed it by up to 0.52 eV, and may change it by more where the two atoms aren't neighbours or leave their sites."}, "notes": ["Two nearby atoms of unlike elements, from among B, Fe and Mn, were exchanged in a ferromagnetic supercell of 96 atoms that repeats every 9.8 Å, and all atoms were relaxed in the fixed cell.", "An element's sites are numbered in the order in which the structure lists them.", "The remaining notes are on the crystal's structure and ground state.", "r²SCAN puts the magnetic metals Cr, Fe and Co too low in energy beside many of their compounds, so one that has been made can seem unstable, most of all where that element is among its competing phases.", "r²SCAN can give a metal moments that are too large, or that the real one lacks, and can choose the wrong order."], "caution": "The crystal's structure or ground state is in some doubt; see the notes after the results.", "structure": {"cell": {"a": 4.094, "b": 2.929, "c": 5.502, "beta": 89.77}, "sites": [["Mn", "1a", 0, 0, 0], ["Fe", "1a", 0.2592, 0, 0.4972], ["Fe", "1b", 0.5006, 0.5, 0.8524], ["Fe", "1b", 0.7615, 0.5, 0.3536], ["B", "1a", 0.4957, 0, 0.142], ["B", "1a", 0.7672, 0, 0.6395], ["B", "1b", 0.2685, 0.5, 0.2123], ["B", "1b", 0.9941, 0.5, 0.7104]], "relaxed_in": "r²SCAN", "starting_structure": "a calculated one from the Open Quantum Materials Database"}, "values": {"energy_to_exchange_two_nearby_atoms_eV": -0.02}, "ground_state": {"method": "r²SCAN", "program": "dft", "energy_above_hull_meV_per_atom": 22, "magnetic_order": "ferromagnetic"}, "notes_on_the_results": {"notes": ["The cheapest pair that stays exchanged is Fe1–Mn (2.94 Å), whose exchange takes −0.02 eV. Since that is below zero, the crystal is lower with some atoms exchanged than in this order.", "The mean distance to the atoms that were nearest to each site goes from 2.17 to 2.17 Å with Mn on Fe1's site (7 B) and from 2.18 to 2.17 Å with Fe on Mn's site (7 B).", "The exchanged atoms' moments: Mn +2.4 μB, against +2.4 on its own site; Fe +2.1 μB, against +2.2 on its own site. Each is counted in a sphere whose size follows the atom's shortest bond, so part of a change can come from that. It changes the crystal's net moment by −0.20 μB.", "A learned potential (PET-OMat) gave DFT its first guesses, and found no other low minimum by pushing the atoms around this pair, leaving aside any in which it goes back. Also relaxed: Fe1–Mn (2.96 Å), 0.01 eV higher; Fe3–Mn (2.62 Å), 0.02 eV higher; Fe2–Mn (2.64 Å), 0.06 eV higher; B1–Mn (2.20 Å), 3.81 eV higher; B4–Fe2 (2.22 Å), 4.06 eV higher; B1–Fe1 (3.68 Å) from a pushed guess, 5.25 eV higher; B2–Fe3 (4.19 Å) from a pushed guess, 5.38 eV higher; B1–Fe2 (4.64 Å) from its first guess, 5.44 eV higher; B3–Fe1 (4.65 Å) from a pushed guess, 5.47 eV higher; B1–Mn (2.18 Å), 5.50 eV higher; B2–Fe3 (4.65 Å), 5.64 eV higher; B3–Mn (3.53 Å), 5.65 eV higher; and 31 more. Part of that comparison is only on the relaxation's coarser k-points. B4–Fe3 (2.19 Å), B3–Fe1 (2.15 Å), B2–Fe3 (2.15 Å), B1–Fe1 (2.18 Å), B3–Fe2 (2.19 Å), B4–Fe1 (2.17 Å), B2–Fe2 (2.17 Å), B4–Mn (2.16 Å), B2–Mn (2.20 Å), B1–Fe2 (2.16 Å), B3–Mn (2.17 Å), B3–Fe3 (2.17 Å) and B2–Fe1 (2.16 Å) don't count, since on relaxing one of the two atoms goes back to its own site. Further pairs were relaxed only with that potential, which puts B2–Fe1 (2.23 Å), B1–Fe3 (2.17 Å), B3–Fe3 (2.21 Å) and 6 more higher, though it can misrank them.", "The remaining notes are on the crystal's structure and ground state.", "Another structure of this formula, one built by analogy with a form of W₃MnB₄, in space group Pmm2, lies 21 meV per atom below the crystal."]}, "run_times": {"this_property": ["The learned potential PET-OMat, relaxations of a supercell with an antisite pair, 2 runs (96 atoms): 73 s (24 defect positions) and 3.3 min (31 defect positions) on 16 vCPUs (AMD EPYC).", "r²SCAN relaxation in a fixed cell, 64 runs (96 atoms, 3×3×3 k-mesh, spin-polarised): from 2.1 min (6 steps) to 34 min (14 steps) on 16 vCPUs, summing to 8.5 h.", "r²SCAN single point, 73 runs (spin-polarised): from 82 s (96 atoms, 3×3×3 k-mesh) to 25 min (96 atoms, 192 k-points) on 16 vCPUs, summing to 4.9 h.", "r²SCAN single point (8 atoms, 324 k-points, spin-polarised): 37 s on 4 vCPUs (Intel Xeon).", "Together these used 216 vCPU-hours.", "Its runs, timed or not, include those on the perfect crystal."]}}